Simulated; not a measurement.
{"formula": "CaSc5Al3", "space_group": "P6_3/mcm", "property": "magnetic moments under pressure", "method": {"name": "r²SCAN, from cells of slightly less and more volume with the shape and atoms relaxed, at 0 K", "program": "dft", "known_error": "In our tests of r²SCAN on three strongly magnetic metals, the net moment's fall with pressure was within 12% of the measured one in two of them, but three times too small in YFe₂, and in 29 crystals whose d ln m/d ln V was 1 or more, another meta-GGA found no magnetic order in half, and typically differed by a factor of two in the rest."}, "caution": "The crystal's structure or ground state is in some doubt; see the notes after the results.", "values": {"log_moment_slope_with_log_volume": 0.52, "hydrostatic_bulk_modulus_GPa": 63.5}, "structure": {"cell": {"a": 8.589, "c": 6.285}, "sites": [["Ca", "2b", 0, 0, 0], ["Sc", "4d", "1/3", "2/3", 0], ["Sc", "6g", 0.3337, 0, 0.25], ["Al", "6g", 0.6588, 0, 0.25]], "relaxed_in": "r²SCAN", "starting_structure": "a calculated one from the Alexandria database"}, "ground_state": {"method": "r²SCAN", "program": "dft", "energy_above_hull_meV_per_atom": 59, "magnetic_order": "ferromagnetic", "kind_of_order_is_decided_in_this_method": false}, "notes_on_the_results": {"notes": ["With 2% less and more volume (steps of 0.02 in ln V), and the shape and atoms relaxed, in the same magnetic order, the pressure changes by +1.32 and −1.22 GPa, which is a bulk modulus of 63.5 GPa. Each 1% of volume changes a by 0.29% and c by 0.41%.", "The integral of the spin density's size, which is 0.20 μB per atom, changes by −1.07% when squeezed and by +1.00% when stretched, so d ln m/d ln V is 0.52. The net moment changes by −0.006 and +0.004 μB per formula unit.", "The remaining notes are on the crystal's structure and ground state.", "The magnetic order is undecided, since the lowest states are too close to rank with confidence. DFT often gives a metal weak moments that the real one lacks, so this one's may not be real."]}, "run_times": {"this_property": ["r²SCAN relaxation in a fixed cell, 5 runs (18 atoms, 288 k-points, spin-polarised): from 14 s (1 step) to 46 s (3 steps) on 16 vCPUs (AMD EPYC), summing to 2.0 min."]}}